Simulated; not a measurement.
{"formula": "Ca3PbO", "space_group": "Pm-3m", "property": "Bader charges", "method": {"name": "r²SCAN, with Bader's analysis of the density", "program": "our DFT code", "known_error": "In our tests on over 100 crystals, our DFT code's and VASP's mean charges of an element differed by 0.01 e in the median, and by about 0.3 e at most, in perchlorates, where our DFT code's match a calculation with all the electrons."}, "notes": ["A Bader charge is not an oxidation state: in a salt it's usually smaller, and in an alloy it also counts how the atoms share the space.", "Our own script averages the atoms' charges, and gives any maximum of the density on a bond between two like atoms of a non-metal or metalloid to those atoms.", "The values leave out spin–orbit coupling.", "The remaining notes are on the crystal's structure and ground state.", "Without spin–orbit coupling, the gap in r²SCAN of a compound of Pb, Bi or Po can be far wider than the real one, as it is in PbTe and Bi₂Te₃.", "With spin–orbit coupling a gap in r²SCAN is usually too narrow, so it needn't be nearer the real one than the gap without."], "structure": {"cell": {"a": 4.837}, "sites": [["Ca", "3c", 0, 0.5, 0.5], ["Pb", "1a", 0, 0, 0], ["O", "1b", 0.5, 0.5, 0.5]], "relaxed_in": "r²SCAN", "starting_structure": "a measured one from the Crystallography Open Database"}, "values": {"mean_charges_e": {"Ca": 1.36, "Pb": -2.52, "O": -1.57}, "mean_basin_volumes_Å3": {"Ca": 14.5, "Pb": 53.3, "O": 16.4}}, "ground_state": {"method": "r²SCAN", "program": "our DFT code", "energy_above_hull_meV_per_atom": 0, "magnetic_order": "none"}, "run_times": {"this_property": ["Our DFT code, r²SCAN single point with Bader charges (5 atoms, 500 k-points): 4 s on 4 vCPUs (AMD EPYC)."]}}